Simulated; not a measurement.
{"formula": "Ni2SiO4", "space_group": "Fd-3m", "property": "the elastic constants, and the bulk, shear and Young's moduli", "method": {"name": "small strains, starting from the crystal as relaxed in LAK", "program": "VASP 6.6.1", "run_in": "LAK", "as_run": ["VASP strained the relaxed crystal, in LAK."], "in_general": "The cell is strained slightly along each independent direction, its atoms are relaxed, and the elastic constants are read from the stresses, in the ground state's own method and magnetic order. The moduli are Hill's means for a dense polycrystal at 0 K. They say how a perfect crystal gives at first, and nothing of when it yields or breaks. Our DFT code, VASP or ABINIT gives the forces and stresses, and our own scripts fit the constants to them. Outside our DFT code they also relax the atoms, and they correct VASP's stress for its cutoff."}, "notes": ["VASP strained the relaxed crystal, in LAK."], "values": {"bulk_modulus_in_GPa": 213, "shear_modulus_in_GPa": 103, "Young's_modulus_in_GPa": 265}, "structure": {"origin_choice": 2, "cell": {"a": 8.111}, "sites": [["Ni", "16c", 0, 0, 0], ["Si", "8b", 0.375, 0.375, 0.375], ["O", "32e", 0.2571, 0.2571, 0.2571]], "relaxed_in": "LAK", "starting_structure": "a measured one from the Crystallography Open Database"}, "notes_on_the_results": {"notes": ["Elastic constants in GPa (atoms relaxed under strains of about 1%): C₁₁ = 343, C₁₂ = 148, C₄₄ = 106.", "A polycrystal, by Hill's mean: bulk modulus 213 GPa, shear modulus 103 GPa, Young's modulus 265 GPa, Poisson's ratio 0.29."]}, "run_times": {"this_calculation": ["The learned potential PET-OMat, finite-difference Hessian to precondition DFT's relaxation, 3 runs (14 atoms): 13 to 14 s each on 4 vCPUs (AMD EPYC), summing to 40 s.", "VASP, LAK relaxation in a fixed cell for the elastic constants, 3 runs (14 atoms, 5×5×5 k-mesh, spin-polarised): from 2.7 min (2 steps) to 44 min (17 steps) on 16 vCPUs, summing to 58 min.", "Together these used 16 vCPU-hours."]}}